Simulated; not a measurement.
{"formula": "CsCaYBr6", "space_group": "P-31c", "property": "refractive index and optical absorption", "method": {"name": "r²SCAN+rVV10 by independent particles, moved to HSE06's gap, without excitons, local fields, phonons or spin–orbit coupling", "program": "dft", "known_error": "In our tests on 54 crystals with direct gaps over 1.2 eV, it missed the refractive index measured below the gap by 3% on average, while Abbe numbers were about a quarter too high, and absorption near the edge was often only half the measured."}, "notes": ["The onsets rest on HSE06's gap, which is too narrow in such halides, and leave out excitons, which lower a real edge and so take back part of that error. In our tests on five, that gap lay from 1.5 eV under the measured edge of absorption to 0.3 above it.", "The remaining notes are on the crystal's structure and ground state.", "The gap of a halide in r²SCAN+rVV10 is typically 25 to 35% too narrow, by our tests."], "caution": "Some of these results are doubtful; see the notes after them.", "structure": {"cell": {"a": 7.403, "c": 15.295}, "sites": [["Cs", "2b", 0, 0, 0], ["Ca", "2c", "1/3", "2/3", 0.25], ["Y", "2d", "2/3", "1/3", 0.25], ["Br", "12i", 0.0085, 0.3843, 0.6424]], "relaxed_in": "r²SCAN+rVV10", "starting_structure": "a calculated one from the Alexandria database"}, "values": {"refractive_index_at_long_wavelengths": 1.69, "electronic_permittivity": 2.86, "refractive_index_at_589_nm": 1.72, "birefringence_at_long_wavelengths": 0.003, "birefringence_at_589_nm": 0.003, "abbe_number": 33, "onset_of_direct_absorption_at_1_per_μm_eV": 5.91, "onset_above_band_gap_eV": 0.02, "onset_of_direct_absorption_at_10_per_μm_eV": 5.97, "direct_absorption_at_589_nm_per_μm": 0, "efficiency_of_an_ideal_solar_cell_0.5_μm_thick_by_direct_absorption_percent": 0.0}, "ground_state": {"method": "r²SCAN+rVV10", "program": "dft", "energy_above_hull_meV_per_atom": 29, "magnetic_order": "none"}, "notes_on_the_results": {"notes": ["Every transition is moved up by 0.79 eV, which makes the least direct gap 5.91 eV, as in HSE06. That is also its band gap, to within 0.02 eV.", "The transition across r²SCAN+rVV10's least direct gap, at M, is weak: its Kane energy 2|p|²/m is 0.03 eV, as a mean over polarisations (0.04 across c and 0.01 along c). That is summed over the 2 transitions within about 0.03 eV of the lowest. The first transition at that point whose mean Kane energy is 1 eV or more lies 0.10 eV higher. But absorption is strong just above that gap, so the transition across the least direct gap doesn't describe the edge.", "Up to 13 eV, the mean ε₂, smoothed by 0.1 eV, has peaks of 4.1 at 6.3 eV, 4.0 at 7.6 eV, 4.4 at 8.9 eV and 2.3 at 11.5 eV.", "Spin–orbit coupling, which is left out, narrows the least direct gap by 0.08 eV, and may move the onsets by as much."]}, "run_times": {"this_property": ["HSE06 single point with band energies (18 atoms, 12 k-points, bands at 3 k-points): 21 s on 16 vCPUs (AMD EPYC).", "r²SCAN+rVV10 single point with independent-particle optics (18 atoms, 32 k-points, 213 bands, k·p interpolation between the k-points): 93 s on 4 vCPUs (Intel Xeon).", "r²SCAN+rVV10 single point with independent-particle optics (18 atoms, 32 k-points, 1 k-point for the optics, 84 empty bands): 69 s on 4 vCPUs (Intel Xeon).", "Together these used 16 vCPU-minutes."]}}